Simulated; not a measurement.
{"formula": "Ba3Zn2As2P2", "space_group": "C2/m", "property": "orbital make-up of the electronic states", "method": {"name": "r²SCAN+rVV10, with Löwdin's projections of the states", "program": "our DFT code", "known_error": "In our tests on 61 crystals, our DFT code and VASP agreed within 0.05 eV on a centre and 1 point on a share nine times in ten, but another choice of orbitals often changes a share by 10 to 60% of itself, and typically moves a centre by 0.1 eV, or by 0.3 for an early metal's d and 0.7 for a metal's p."}, "notes": ["Our DFT code projects the states on free atoms' orbitals, made orthogonal by Löwdin's method, and our own script averages over energy, so counts and shares are approximate.", "A shell's centre is the mean energy of the middle 80% of its filled states, over all its element's atoms, and its marks are the means around their 10% and 90% points. Its count includes its share of the bonds, so a formally empty shell has one too.", "In our tests against measurement (in arXiv:1505.05245 and arXiv:2007.11150), r²SCAN put the d states of Zn and Cd 1.6 to 3.2 eV too high.", "Energies are from the Fermi level, and states are counted down to −17 eV. A shell may have gaps between its marks, so its centre is a mean and needn't be a level. Weight in a distant band can pull a mark far out, and the centre too.", "Densities of states are of both spins, and are converged to about 5%, except beside narrow peaks and in dips. Those at the Fermi level are averaged over about 0.1 eV, so beside a steep edge they take in its tail.", "The rest of the states lies in shells that aren't named, such as most elements' outer s, or in no orbital, as between the atoms. Most metals' empty p shells aren't projected on, so their neighbours' counts and shares take in part of that weight.", "The empty d shell of Ba is projected on for the shares, and not for the counts.", "The d shell of Ba is wide enough to take in part of the neighbours' states, so its weight at the Fermi level can be too high.", "These states are calculated without spin–orbit coupling, which would split Ba 5p."], "caution": "The crystal's structure or ground state is in some doubt; see the notes after the results.", "values": {"filled_shells": {"Ba 5p": {"electrons_per_atom": 6.0, "centre_eV": -13.57, "lower_mark_eV": -14.0, "upper_mark_eV": -12.5}, "Zn 3d": {"electrons_per_atom": 10.0, "centre_eV": -7.35, "lower_mark_eV": -7.5, "upper_mark_eV": -7.1}, "As 4s": {"electrons_per_atom": 1.8, "centre_eV": -10.53, "lower_mark_eV": -13.2, "upper_mark_eV": -7.6}, "As 4p": {"electrons_per_atom": 4.4, "centre_eV": -2.47, "lower_mark_eV": -6.3, "upper_mark_eV": -0.8}, "P 3p": {"electrons_per_atom": 4.8, "centre_eV": -2.37, "lower_mark_eV": -5.2, "upper_mark_eV": -1.0}}, "states_at_the_fermi_level_per_eV_per_atom": 0.095, "mean_states_per_eV_per_atom_in_ranges_from_the_fermi_level": {"−1.5 to 0 eV": 0.43, "−0.3 to 0 eV": 0.085, "0 to 0.3 eV": 0.075, "0 to 1.5 eV": 0.18}, "shares_at_the_fermi_level_percent": {"As 4p": 49, "Ba 5d": 32, "P 3p": 7, "As 4s": 3, "Zn 3d": 1, "the rest": 8}, "states_at_the_fermi_level_per_eV_per_atom_of_its_element": {"Ba 5d": 0.09, "Zn 3d": 0.002, "As 4s": 0.014, "As 4p": 0.21, "P 3p": 0.031}}, "structure": {"cell": {"a": 16.583, "b": 4.376, "c": 7.183, "beta": 113.22}, "sites": [["Ba", "2a", 0, 0, 0], ["Ba", "4i", 0.1473, 0, 0.5812], ["Zn", "4i", 0.3264, 0, 0.0355], ["As", "4i", 0.4881, 0, 0.3199], ["P", "4i", 0.2063, 0, 0.1562]], "relaxed_in": "r²SCAN+rVV10", "starting_structure": "a calculated one, made by putting other elements into a structure from the Materials Project or the Crystallography Open Database and relaxing it with the learned potential PET-OMat"}, "ground_state": {"method": "r²SCAN+rVV10", "program": "our DFT code", "energy_above_hull_meV_per_atom": 27, "magnetic_order": "none"}, "notes_on_the_results": {"notes": ["Within 1.5 eV of the Fermi level the density of states, per eV and atom and averaged over about 0.1 eV, is highest (0.84) at −1.05 eV. It stays above half of that from −2.78 to −0.68 eV, which reaches beyond those 1.5 eV. Within 1.5 eV of the Fermi level it is lowest (0.066) at +0.30 eV.", "The remaining notes are on the crystal's structure and ground state.", "The ground state's bands, in r²SCAN+rVV10, touch or overlap only slightly, and that functional can close a real gap."]}, "run_times": {"this_property": ["Our DFT code, r²SCAN+rVV10 single point with density of states, 2 runs (9 atoms, 245 k-points, 2,560-point k-mesh for the density of states): 49 to 63 s each on 16 vCPUs (AMD EPYC).", "Of these, the runs added for the analysis of the shells (methods run: r²SCAN+rVV10) used 13 vCPU-minutes.", "Of these, the runs added for the analysis of the Fermi level (methods run: r²SCAN+rVV10) used 17 vCPU-minutes.", "A calculation may also rest on runs that weren't added for it."]}}